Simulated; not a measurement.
{"material": "amorphous SiO₂/largely crystalline HfO₂ with an oxide layer of 75% Bi and 25% La", "family": "dipole layers between amorphous silica and largely crystalline hafnia", "design": {"dopant": "La", "codopant": "Bi", "share": 75}, "added_cations_1e14_per_cm2": {"Bi": 5.44, "La": 1.81}, "method": "Learned potentials made this structure. NEP89 quenched the two films, and PET-MAD relaxed them, and then, with every mass set to 25 u, melted the middle of the stack at 5000 K, held it at 3200 K for 4.5 ps, cooled it to 1400 K in 9 ps and then to 100 K, and relaxed it. r²SCAN at 500 eV (PAW, Γ point, dipole correction) then relaxed it for up to 12 steps, towards 0.12 eV/Å. Atoms tagged 0 stayed where the potentials put them, and those tagged 2 moved as one body. The undoped stacks' and crystalline oxides' values were calculated beforehand in the DFT code, with the same PAW files. A threshold shift is the vacuum step of a blank, which is the same stack with a layer of HfO₂, less this stack's.", "check_against_measurements": "This method missed its check: for six elements, differences between mean shifts were 0.32 V off, where 0.25 was allowed and predicting no change gives 0.44. That supports a large change's direction, and not its size. The other quantities are unchecked. No measured shift was compared for Bi.", "limits": "There is no silicon channel, gate metal or fixed charge, and the layer was put at the interface by hand. The potentials have no explicit long-range electrostatics. PET-MAD's energies favour large dipoles more than r²SCAN's do, so it probably exaggerates differences between layers. The slab's free faces can set its gap. The melt's height is fixed by an assumed volume for each oxide, which the added thickness mostly repeats.", "note": "This is one small glass. Its step scatters from glass to glass by 0.6 to 1.2 V, depending on the layer, so only the mean of many is a prediction. A state's shares are as the DFT code divides it among the atoms, and another division would give other shares.", "zero_of_the_shifts": "The blank only adds HfO₂ to HfO₂, which should shift nothing, yet its vacuum step lies 0.26 ± 0.05 V from that of the stack with no layer, for an unknown cause. So the zero of these shifts is unsure by about that much, and those from the blank were mostly more negative than the measured ones.", "threshold_shift_of_all_cells_V": {"mean": -0.705, "standard_error": 0.06, "cells": 126, "mean_from_the_stack_with_no_layer": -0.448}, "r2SCAN": {"vacuum_step_hafnia_less_silica_eV": -1.189, "slab_gap_eV": 3.584, "highest_filled_state_shares": {"Si": 0.02, "O": 0.8, "Hf": 0.01, "Bi": 0.16, "La": 0.0}, "lowest_empty_state_shares": {"Si": 0.0, "O": 0.41, "Hf": 0.15, "Bi": 0.44, "La": 0.0}, "threshold_shift_V": -0.417, "largest_force_left_eV_per_angstrom": 0.655, "dopants": {"Bi": {"effective_coordination_number": 3.78, "oxygen_bond_angstrom": 2.215, "share_of_its_oxygens_on_Si": 0.45, "share_of_its_oxygens_on_Hf": 0.59}, "La": {"effective_coordination_number": 4.83, "oxygen_bond_angstrom": 2.394, "share_of_its_oxygens_on_Si": 0.8, "share_of_its_oxygens_on_Hf": 0.5}}, "Si_O_Si_bridges": 38, "oxygens_on_one_Si": 20, "O_O_bonds": 0}, "structure_from_the_learned_potentials": {"cell_angstrom": [10.5, 10.5, 30.0], "elements": "Si Si O O Si O O Si O Si Si Si O O O O Si Si O O O O Si O O O O O Si O Si O O O O O Si O Si O Si O O O O O O O O O Si O Si Si Si Si O Si O O O O O Si Si O O O O O O Si O Hf O Hf O O O O O O O O O Hf O Hf Hf O O O O O O Hf Hf O Hf Hf O O O O O O Hf Hf O Hf Hf Hf O O Hf O Hf O O Hf O Hf O O Hf Hf O Hf O O O O O O Hf O O O O Hf O Hf O O O Bi O O O O Bi La Bi Bi O O Bi O Bi O O O O La", "tags": "01100001000110100010110101011010010101101011100000010111000111101101010122212111112121121221121211112112222111212221222222221211222111221122111111111111111111111111", "positions_angstrom": [[4.136, 7.156, 6.55], [6.104, 8.298, 11.654], [10.145, 2.322, 13.748], [8.192, 3.64, 8.868], [0.783, 10.255, 6.202], [3.46, 0.611, 9.234], [5.888, 6.121, 8.768], [1.966, 5.886, 11.479], [10.328, 5.417, 8.146], [1.398, 2.364, 6.695], [1.23, 7.497, 6.121], [5.102, 5.837, 17.57], [7.324, 7.361, 11.144], [1.045, 3.868, 6.271], [2.712, 2.76, 10.419], [9.166, 0.664, 9.067], [3.33, 0.616, 7.626], [4.938, 7.411, 9.165], [6.039, 5.799, 18.88], [4.761, 0.127, 7.087], [2.388, 0.561, 14.891], [5.64, 7.171, 16.792], [5.347, 4.935, 7.746], [3.06, 0.632, 12.057], [4.253, 4.158, 8.655], [5.803, 8.043, 13.231], [7.31, 9.97, 7.302], [1.242, 6.494, 10.158], [8.756, 6.705, 10.926], [4.71, 5.647, 6.43], [8.631, 3.561, 10.422], [0.608, 2.029, 8.076], [0.932, 1.259, 5.566], [1.069, 0.696, 10.326], [3.703, 7.352, 8.108], [3.354, 5.237, 10.924], [5.804, 9.42, 7.371], [5.248, 3.368, 10.854], [9.483, 7.756, 13.621], [8.168, 1.87, 6.921], [10.499, 1.562, 9.473], [9.794, 10.191, 6.798], [7.782, 2.577, 11.396], [3.479, 2.658, 13.678], [1.101, 4.806, 12.297], [0.265, 6.257, 5.677], [1.03, 7.616, 7.75], [5.348, 8.243, 6.303], [2.071, 10.156, 7.22], [5.714, 8.797, 8.874], [7.937, 3.423, 7.294], [10.088, 2.815, 10.387], [8.584, 0.428, 7.545], [2.641, 1.141, 10.564], [3.891, 3.876, 10.213], [2.021, 7.389, 14.082], [6.418, 3.913, 7.118], [10.377, 4.962, 6.584], [2.784, 7.264, 5.693], [4.82, 7.683, 10.788], [2.397, 7.093, 12.515], [6.026, 4.795, 13.39], [8.168, 3.373, 15.237], [0.256, 6.779, 8.915], [3.395, 0.998, 13.68], [8.701, 5.091, 10.94], [2.973, 2.084, 6.997], [9.381, 7.35, 9.554], [0.846, 8.879, 5.35], [8.546, 6.718, 14.441], [8.918, 4.305, 6.339], [8.885, 2.018, 14.695], [3.482, 0.344, 24.586], [10.101, 7.342, 23.122], [5.968, 2.093, 22.822], [6.776, 5.604, 20.791], [5.965, 5.592, 22.829], [5.095, 6.956, 21.053], [0.512, 5.411, 18.479], [4.814, 4.061, 21.002], [1.84, 7.73, 17.031], [2.263, 4.215, 20.41], [0.716, 9.091, 22.83], [8.326, 6.042, 17.378], [0.714, 5.593, 22.835], [8.775, 5.22, 15.707], [9.104, 9.134, 18.942], [2.188, 2.093, 24.214], [3.43, 2.385, 20.488], [8.73, 3.841, 24.591], [8.691, 2.098, 22.626], [8.724, 9.185, 13.551], [6.684, 0.932, 17.53], [3.444, 2.1, 22.63], [4.554, 0.662, 20.783], [10.101, 3.842, 23.119], [5.336, 0.289, 18.927], [3.066, 8.445, 14.704], [8.5, 0.221, 17.583], [8.632, 2.291, 20.519], [5.966, 9.092, 22.827], [7.321, 0.697, 20.284], [10.075, 3.792, 21.015], [3.442, 9.09, 22.633], [3.479, 3.842, 24.588], [8.688, 5.591, 22.634], [2.187, 5.591, 24.219], [2.466, 9.554, 16.414], [4.005, 10.109, 17.533], [8.007, 9.329, 20.633], [2.187, 9.091, 24.217], [1.745, 5.744, 16.967], [8.73, 0.345, 24.581], [8.728, 7.342, 24.592], [7.436, 9.091, 24.215], [10.197, 7.39, 20.998], [10.104, 0.343, 23.114], [6.289, 3.841, 24.64], [3.439, 5.591, 22.632], [7.438, 2.093, 24.211], [3.479, 7.341, 24.587], [4.854, 0.343, 23.116], [6.291, 0.344, 24.64], [1.039, 3.841, 24.646], [0.587, 5.488, 20.398], [7.436, 5.591, 24.217], [2.095, 6.906, 20.41], [3.652, 5.759, 20.356], [1.041, 0.343, 24.64], [1.038, 7.344, 24.65], [6.288, 7.343, 24.643], [9.415, 1.744, 18.726], [6.365, 9.078, 19.243], [1.814, 1.428, 19.856], [4.85, 3.842, 23.115], [8.69, 9.088, 22.632], [4.343, 2.278, 18.643], [0.178, 4.994, 15.77], [0.716, 2.094, 22.827], [4.851, 7.34, 23.116], [9.199, 1.023, 15.938], [7.347, 7.594, 18.103], [7.766, 7.208, 20.204], [2.431, 5.976, 14.855], [7.78, 8.995, 16.699], [4.33, 2.725, 16.528], [0.476, 7.855, 14.279], [7.479, 3.823, 20.341], [4.873, 0.479, 14.075], [0.956, 10.419, 17.507], [0.955, 1.961, 18.048], [6.567, 9.706, 14.76], [1.383, 3.672, 14.079], [0.718, 9.072, 20.067], [6.6, 9.876, 11.616], [5.283, 4.671, 16.457], [5.919, 2.85, 12.736], [3.597, 5.82, 18.198], [8.498, 0.294, 11.944], [2.55, 3.784, 16.623], [7.775, 1.159, 13.778], [9.735, 7.202, 12.118], [9.822, 0.078, 21.014], [4.884, 6.258, 14.355]]}, "structure_after_r2SCAN": {"cell_angstrom": [10.5, 10.5, 30.0], "elements": "Si Si O O Si O O Si O Si Si Si O O O O Si Si O O O O Si O O O O O Si O Si O O O O O Si O Si O Si O O O O O O O O O Si O Si Si Si Si O Si O O O O O Si Si O O O O O O Si O Hf O Hf O O O O O O O O O Hf O Hf Hf O O O O O O Hf Hf O Hf Hf O O O O O O Hf Hf O Hf Hf Hf O O Hf O Hf O O Hf O Hf O O Hf Hf O Hf O O O O O O Hf O O O O Hf O Hf O O O Bi O O O O Bi La Bi Bi O O Bi O Bi O O O O La", "tags": "01100001000110100010110101011010010101101011100000010111000111101101010122212111112121121221121211112112222111212221222222221211222111221122111111111111111111111111", "positions_angstrom": [[4.136, 7.156, 6.55], [6.046, 8.22, 11.624], [10.04, 1.876, 13.675], [8.192, 3.64, 8.868], [0.783, 10.255, 6.202], [3.46, 0.611, 9.234], [5.888, 6.121, 8.768], [1.902, 5.834, 11.424], [10.328, 5.417, 8.146], [1.398, 2.364, 6.695], [1.23, 7.497, 6.121], [4.602, 5.643, 17.225], [7.273, 7.316, 11.078], [1.045, 3.868, 6.271], [2.754, 2.754, 10.403], [9.166, 0.664, 9.067], [3.33, 0.616, 7.626], [4.938, 7.411, 9.165], [5.534, 5.551, 18.536], [4.761, 0.127, 7.087], [2.286, 0.458, 14.784], [5.164, 6.98, 16.472], [5.347, 4.935, 7.746], [2.992, 0.607, 12.009], [4.253, 4.158, 8.655], [5.696, 7.877, 13.166], [7.31, 9.97, 7.302], [1.271, 6.504, 10.106], [8.742, 6.747, 10.857], [4.71, 5.647, 6.43], [8.644, 3.607, 10.416], [0.608, 2.029, 8.076], [0.932, 1.259, 5.566], [1.051, 0.705, 10.301], [3.703, 7.352, 8.108], [3.338, 5.205, 10.974], [5.804, 9.42, 7.371], [5.272, 3.479, 10.967], [9.437, 7.804, 13.498], [8.168, 1.87, 6.921], [10.483, 1.575, 9.465], [9.794, 10.191, 6.798], [7.793, 2.679, 11.438], [3.249, 2.68, 13.67], [0.962, 4.782, 12.16], [0.265, 6.257, 5.677], [1.03, 7.616, 7.75], [5.348, 8.243, 6.303], [2.071, 10.156, 7.22], [5.714, 8.797, 8.874], [7.937, 3.423, 7.294], [10.079, 2.827, 10.376], [8.584, 0.428, 7.545], [2.617, 1.144, 10.531], [3.927, 3.881, 10.233], [1.909, 7.306, 13.995], [6.418, 3.913, 7.118], [10.377, 4.962, 6.584], [2.784, 7.264, 5.693], [4.757, 7.64, 10.765], [2.345, 7.035, 12.448], [6.443, 4.819, 13.69], [8.057, 3.067, 15.075], [0.256, 6.779, 8.915], [3.275, 1.017, 13.599], [8.745, 5.138, 10.908], [2.973, 2.084, 6.997], [9.359, 7.372, 9.476], [0.846, 8.879, 5.35], [8.438, 6.787, 14.192], [8.918, 4.305, 6.339], [8.726, 1.697, 14.585], [2.983, 0.222, 24.243], [9.603, 7.219, 22.779], [5.469, 1.97, 22.479], [6.269, 5.376, 20.446], [5.467, 5.469, 22.486], [4.619, 6.827, 20.703], [-0.02, 5.262, 18.167], [4.343, 3.952, 20.656], [1.423, 7.557, 16.786], [1.784, 4.127, 20.098], [0.218, 8.968, 22.487], [7.79, 5.76, 16.903], [0.216, 5.47, 22.492], [8.274, 5.063, 15.189], [8.835, 8.951, 18.662], [1.69, 1.97, 23.871], [2.977, 2.263, 20.142], [8.232, 3.718, 24.248], [8.192, 1.975, 22.283], [8.71, 9.245, 13.455], [6.157, 0.64, 17.056], [2.945, 1.977, 22.287], [4.124, 0.524, 20.51], [9.603, 3.72, 22.776], [4.95, 0.119, 18.68], [3.015, 8.29, 14.621], [7.962, 0.03, 17.483], [8.244, 2.138, 20.177], [5.468, 8.969, 22.484], [6.996, 0.481, 19.698], [9.592, 3.672, 20.674], [2.944, 8.968, 22.29], [2.981, 3.719, 24.245], [8.19, 5.468, 22.291], [1.689, 5.468, 23.876], [2.149, 9.356, 16.239], [3.602, 9.802, 17.451], [7.66, 9.035, 20.262], [1.689, 8.968, 23.874], [1.247, 5.587, 16.686], [8.232, 0.222, 24.238], [8.23, 7.219, 24.249], [6.938, 8.968, 23.872], [9.696, 7.315, 20.661], [9.606, 0.22, 22.77], [5.79, 3.718, 24.297], [2.94, 5.468, 22.289], [6.94, 1.97, 23.868], [2.98, 7.218, 24.244], [4.356, 0.22, 22.773], [5.793, 0.221, 24.297], [0.54, 3.718, 24.303], [0.106, 5.37, 20.071], [6.938, 5.468, 23.874], [1.603, 6.811, 20.04], [3.165, 5.655, 20.006], [0.543, 0.22, 24.297], [0.54, 7.221, 24.307], [5.79, 7.22, 24.3], [8.981, 1.652, 18.363], [6.041, 8.887, 18.892], [1.359, 1.433, 19.425], [4.352, 3.719, 22.772], [8.192, 8.966, 22.289], [3.998, 2.093, 18.384], [-0.253, 4.915, 15.374], [0.218, 1.971, 22.484], [4.353, 7.217, 22.773], [8.836, 0.646, 15.811], [6.872, 7.3, 17.728], [7.322, 6.942, 19.8], [2.196, 5.839, 14.704], [7.426, 8.758, 16.484], [3.881, 2.53, 16.242], [0.42, 7.915, 14.169], [6.986, 3.593, 20.044], [4.786, 0.619, 13.976], [0.659, 10.222, 17.304], [0.472, 1.783, 17.578], [6.356, 9.631, 14.616], [1.063, 3.559, 13.94], [0.358, 8.964, 19.74], [6.509, 9.783, 11.622], [4.764, 4.501, 16.088], [6.098, 2.879, 12.81], [3.11, 5.641, 17.866], [8.459, 0.15, 11.857], [2.058, 3.584, 16.368], [7.569, 1.032, 13.572], [9.744, 7.338, 11.975], [9.375, -0.013, 20.694], [4.646, 6.054, 14.035]]}, "run_times": ["melt and quench of 2 cells with the learned potential PET-MAD, 64 runs (164 atoms): 2,636 to 8,797 s each on 4 vCPUs (AMD EPYC, Intel Xeon).", "r²SCAN relaxation, 127 runs (164 atoms): 116 to 1,249 s each on 16 vCPUs (AMD EPYC, Intel Xeon).", "HSE06 single point, 4 runs (164 atoms): 659 to 1,110 s each on 16 vCPUs (Intel Xeon)."]}